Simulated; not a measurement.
{"formula": "ScZr2Zn2", "space_group": "P4/mbm", "property": "relaxed structure and formation energy", "method": {"name": "r²SCAN", "program": "dft", "known_error": "On alloys and other crystals with few anions or none in our tests, it missed measured formation enthalpies by 0.05 eV per atom and volumes by 1.5% on average. Its competing phases and elements may have used any of our builds. Put on one zero, their energies agreed within 0.13 meV per atom in nine of ten, but about one magnetic run in fifty ended in another state."}, "notes": ["A learned potential took the relaxation's first steps, and DFT finished it. No distortion of lower symmetry was looked for, except any that an order of spins or orbitals brings, so the crystal may be unstable against one.", "The hull is built from a list of measured and predicted phases of these elements, in the same method. Most of those were relaxed by a learned potential and then loosely by DFT, which in a few left the potential's cell as it was.", "In our tests the cohesive energies of 22 transition metals missed by 0.4 eV per atom on average, and a compound carries its elements' errors in proportion.", "The states at the Fermi level are averaged over about 0.1 eV.", "The formation energy is relative to hcp Sc (ferromagnetic in r²SCAN, unlike the real metal; the moments lower that metal by about 40 meV per Sc atom), ω-Zr (lower in r²SCAN than its usual form) and hcp Zn.", "Our list of phases has no other structure of this formula, so none was compared."], "structure": {"cell": {"a": 7.554, "c": 3.488}, "sites": [["Sc", "2a", 0, 0, 0], ["Zr", "4h", 0.1745, 0.6745, 0.5], ["Zn", "4g", 0.3782, 0.8782, 0]], "relaxed_in": "r²SCAN", "before_relaxation": {"source": "a calculated one from the Alexandria database", "space_group": "P4/mbm", "cell": {"a": 7.682, "c": 3.405}, "sites": [["Sc", "2a", 0, 0, 0], ["Zr", "4h", 0.1714, 0.6714, 0.5], ["Zn", "4g", 0.3743, 0.8743, 0]]}}, "values": {"formation_energy_eV_per_atom": -0.217, "energy_above_hull_meV_per_atom": 75, "cohesive_energy_eV_per_atom": 3.89, "band_gap_eV": 0.0, "states_at_fermi_level_per_eV_per_atom": 0.97, "unenhanced_sommerfeld_coefficient_mJ_per_K2_per_mol_of_atoms": 2.28, "density_g_per_cm3": 5.98, "volume_Å3_per_atom": 19.9, "magnetic_order": "none", "dimensions_of_bonding": 3, "is_polar": false, "nearest_neighbours_Å": {"Zn–Zn": 2.6, "Zr–Zn": 2.79, "Sc–Zn": 3.0}, "neighbours": {"Sc": "4 Zn at 3.00 Å, 8 Zr at 3.29 Å and 2 Sc at 3.49 Å", "Zr": "6 Zn (2 at 2.79 and 4 at 2.87 Å), 4 Sc at 3.29 Å and 2 Zr at 3.49 Å", "Zn": "1 Zn at 2.60 Å, 6 Zr (2 at 2.79 and 4 at 2.87 Å) and 2 Sc at 3.00 Å"}, "lowest_mixture_of_other_formulas": [{"formula": "ZrZn", "space_group": "Pm-3m", "share_of_atoms": 0.444, "formation_energy_eV_per_atom": -0.322, "structure_is_from": "the Materials Project"}, {"formula": "ScZn", "space_group": "Pm-3m", "share_of_atoms": 0.356, "formation_energy_eV_per_atom": -0.407, "structure_is_from": "the Materials Project"}, {"formula": "ScZr8", "space_group": "P6/mmm", "share_of_atoms": 0.2, "formation_energy_eV_per_atom": -0.02, "structure_is_by_analogy": true}], "energy_above_that_mixture_meV_per_atom": 75}, "notes_on_the_results": {"notes": ["No lower state came from starting with parallel or opposed spins."]}, "run_times": {"relaxation_and_ground_state": ["The learned potential PET-MAD, first guess at the structure, which DFT may not use (10 atoms): 10 s on 4 vCPUs (AMD EPYC).", "r²SCAN single point, 8 runs (10 atoms): from 13 s (216 k-points, light settings) to 39 s (216 k-points, spin-polarised, light settings) on 4 vCPUs (Intel Xeon), summing to 3.3 min.", "r²SCAN single point, 8 runs (spin-polarised, light settings): from 15 s (20 atoms, 108 k-points) to 34 s (10 atoms, 216 k-points) on 16 vCPUs (Intel Xeon), summing to 3.3 min.", "r²SCAN relaxation (10 atoms, 192 k-points, 5 steps): 29 s on 4 vCPUs (Intel Xeon).", "r²SCAN single point with band energies (10 atoms, 216 k-points, bands at 125 k-points): 10 s on 16 vCPUs (Intel Xeon).", "Together these used 72 vCPU-minutes."]}}